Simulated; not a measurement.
{"formula": "Mg2Cu3Ge2", "space_group": "C2/m", "property": "electric field gradients and quadrupole couplings", "method": {"name": "r²SCAN", "program": "dft", "known_error": "In our tests on 74 crystals, 83 quadrupole couplings of various elements lay typically 10% from the measured ones, and within 25% four times in five, though small ones can be far off."}, "notes": ["The gradients are for atoms at rest. Vzz is the tensor's principal value of largest size. A coupling is the size of eQVzz/h, for the isotope's tabulated quadrupole moment Q (Stone, IAEA, INDC(NDS)-0833, 2021). A site's number counts its element's sites in the structure's order."], "caution": "Some of these results are doubtful; see the notes after them.", "structure": {"cell": {"a": 9.543, "b": 3.938, "c": 6.328, "beta": 113.96}, "sites": [["Mg", "4i", 0.366, 0, 0.2477], ["Cu", "2a", 0, 0, 0], ["Cu", "4i", 0.1077, 0, 0.4307], ["Ge", "4i", 0.3505, 0, 0.7859]], "relaxed_in": "r²SCAN", "starting_structure": "a calculated one from the Alexandria database"}, "values": {"sites": {"Mg": {"Vzz_1e21_V_per_m2": -0.13, "asymmetry": 0.43, "isotope": "25Mg", "quadrupole_coupling_size_MHz": 0.626, "highest_NQR_line_MHz": 0.182}, "Cu1": {"Vzz_1e21_V_per_m2": 3.21, "asymmetry": 0.43, "Vzz_axis": "at 76° to its shortest bond (to Ge)", "isotope": "63Cu", "quadrupole_coupling_size_MHz": 17.1, "highest_NQR_line_MHz": 8.81}, "Cu2": {"Vzz_1e21_V_per_m2": -2.28, "asymmetry": 0.07, "Vzz_axis": "at 40° to its shortest bond (to Cu)", "isotope": "63Cu", "quadrupole_coupling_size_MHz": 12.1, "highest_NQR_line_MHz": 6.08}, "Ge": {"Vzz_1e21_V_per_m2": 6.05, "asymmetry": 0.5, "isotope": "73Ge", "quadrupole_coupling_size_MHz": 28.7, "highest_NQR_line_MHz": 4.68}}}, "ground_state": {"method": "r²SCAN", "program": "dft", "energy_above_hull_meV_per_atom": 101, "magnetic_order": "none"}, "notes_on_the_results": {"notes": ["By Löwdin's projections, Cu1's d orbitals hold 9.74 electrons, and dxy + dx²−y² − (dxz + dyz)/2 − dz² is −0.10, with z along the axis of Vzz; Cu2's d orbitals hold 9.77 electrons, and dxy + dx²−y² − (dxz + dyz)/2 − dz² is −0.01, with z along the axis of Vzz. These counts move charge from anions to cations, so they compare only between sites with like neighbours, and to about 0.03 electron. A positive imbalance makes Vzz more positive, but uneven p orbitals, which aren't counted, often outweigh it.", "At Mg and Ge, a coarser mesh of k-points may change the gradient by up to a quarter, or by 0.04 × 10²¹ V/m² where it is small."]}, "run_times": {"this_property": ["r²SCAN single point with electric field gradients, 2 runs (7 atoms): 32 s (1,760 k-points) and 54 s (3,900 k-points) on 16 vCPUs (Intel Xeon).", "r²SCAN single point (7 atoms, 864 k-points): 30 s on 16 vCPUs (Intel Xeon).", "Together these used 31 vCPU-minutes."]}}